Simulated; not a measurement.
{"formula": "MnO", "space_group": "Fm-3m", "property": "infrared spectrum", "method": {"name": "r²SCAN+U (U = 1.7 eV on Mn), from the harmonic vibrations at Γ and the Born charges, with those charges from Berry phases, and with the electronic permittivity in HSE06", "program": "dft", "known_error": "In our tests of r²SCAN on 200 measured infrared and Raman lines of 41 crystals, half of the frequencies were within 1.6% and nine in ten within 7%, soft ones worst, but no intensity was compared with a measurement; none of those tests was on a magnet."}, "notes": ["In our tests HSE06's electronic permittivity was 5% below the measured one in MnO, and 7 to 25% below PBEsol+U's in four oxides.", "By symmetry, the optical modes are T1u, seen in infrared spectra alone.", "The magnetic order has less symmetry than the atoms, and the modes are averaged over its domains, so any splitting that it causes is left out.", "The lines are at their harmonic, transverse frequencies. Stability away from Γ wasn't calculated. Intensities are areas, averaged over directions and for a mole of the formula as it's written. A relative one has the largest as 100. Only the main shares of the kinetic energy are given.", "The remaining notes are on the crystal's structure and ground state.", "In our tests on oxides of divalent Mn or Ni, the gap in r²SCAN with a U was mostly too narrow, by up to 1.8 eV.", "r²SCAN+U can choose the wrong magnetic order, or give one to a crystal that really has none."], "caution": "The crystal's structure or ground state is in some doubt; see the notes after the results.", "structure": {"cell": {"a": 4.442}, "sites": [["Mn", "4a", 0, 0, 0], ["O", "4b", 0.5, 0.5, 0.5]], "relaxed_in": "r²SCAN+U (U = 1.7 eV on Mn)", "starting_structure": "a measured one from the Crystallography Open Database"}, "values": {"infrared_active_lines": 1, "strongest_line_cm-1": 256, "its_intensity_km_per_mol": 1375, "total_intensity_km_per_mol": 1375, "highest_polar_longitudinal_frequency_cm-1": 543, "lines": [{"frequency_cm-1": 256, "symmetry": "T1u", "relative_intensity": 100, "raman_active": false, "kinetic_energy": "O 77%, Mn 23%"}]}, "measured": ["The measured highest infrared-active phonon that isn't an LO mode is 267 cm⁻¹, at room temperature, by infrared reflectivity, on a single crystal (Kant et al., 2010).", "A measured frequency includes anharmonicity, which a harmonic one leaves out, and a mode that the measurement doesn't see can lie higher.", "Measured: zone-centre LO phonon 570 cm⁻¹ (reflectance).", "Measured: zone-centre LO phonon 552 cm⁻¹ (rocksalt, 298 K, IR reflectance).", "Measured: zone-centre LO phonon 552 cm⁻¹ (infrared reflectivity oscillator fit)."], "ground_state": {"method": "r²SCAN+U", "program": "dft", "energy_above_hull_meV_per_atom": 0, "magnetic_order": "antiferromagnetic"}, "notes_on_the_results": {"notes": ["The Born charges, as means over directions and each element's atoms, are 2.41 for Mn and −2.41 for O. A flat surface's strongest phonon polariton, at which the permittivity is −1, lies at 504 cm⁻¹.", "The remaining notes are on the crystal's structure and ground state.", "The lowest calculated mixture of competing phases rests on the fitted energy of Mn, with which that metal's compounds are usually off by 0.1 eV for each of its atoms, and seldom by over 0.3. Alloys and other metal-rich compounds of Mn are left out in r²SCAN+U, and one of them might lower the mixture.", "In its magnetic order, a distortion strains the crystal by up to 1.4%, which is averaged out in the structure that is given."]}, "run_times": {"this_property": ["r²SCAN+U finite-difference Γ-point phonons with their ground state (4 atoms, 432 k-points, spin-polarised): 22 s on 16 vCPUs (AMD EPYC).", "r²SCAN+U single point with Berry-phase polarisation, 3 runs (4 atoms, 9×9×9 k-mesh, spin-polarised): 14 to 38 s each on 4 vCPUs (AMD EPYC), summing to 90 s.", "HSE06 single point (4 atoms, 108 k-points, spin-polarised): 6 s on 16 vCPUs (AMD EPYC).", "HSE06 DFPT permittivity and Born charges with their ground state (4 atoms, 108 k-points, 144-point k-mesh for the field's response in a reduced basis, 1,176-point k-mesh for the sum of the electric susceptibility, 48-point k-mesh for the exact exchange in that response, spin-polarised): 1.8 min on 16 vCPUs (AMD EPYC).", "Together these used 43 vCPU-minutes."]}}